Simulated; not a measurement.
{"material": "amorphous As₂₇Ge₂₁Si₁₈Se₃₄", "nominal_atomic_percent": {"As": 27.0, "Ge": 21.0, "Se": 34.0, "Si": 18.0}, "how_its_cells_were_made": "A learned potential (a NEP) cooled 6 melts of about 99 atoms (starting temperature 1200 K) at 0.7 K/ps, under 0.3 GPa, and another, PET-MAD, annealed them. VASP, in r²SCAN+rVV10 without spin, then relaxed each glass's atoms and volume at 0 K. The melts were cooled under a load, which was chosen to bring six trial glasses near their measured densities. So fast a quench leaves more disorder than a real glass has, and the composition may really crystallise or unmix.", "cell": "Number 4 of 6. One cell's values scatter about the glass's.", "atoms_in_the_cell": {"As": 26, "Ge": 21, "Se": 34, "Si": 18}, "structure": {"method": "A learned potential's quench, last relaxed in r²SCAN+rVV10 by our DFT code.", "cubic_cell_side_angstrom": 13.702, "positions_angstrom": {"As": [[12.7, 11.58, 3.75], [2.38, 4.85, 11.38], [1.47, 2.76, 1.26], [3.38, 3.15, 9.88], [5.99, 11.12, 7.14], [3.96, 6.5, 4.52], [1.01, 0.71, 11.84], [11.13, 10.75, 6.35], [2.63, 2.74, 3.47], [11.61, 0.88, 0.42], [12.11, 0.09, 8.37], [3.91, 8.51, 12.76], [6.73, 8.22, 1.59], [9.47, 11.33, 8.07], [10.85, 13.55, 10.48], [12.31, 3.44, 10.64], [8.04, 11.65, 4.13], [11.16, 3.08, 1.37], [8.4, 0.95, 1.93], [10.41, 9.32, 3.07], [13.35, 2.32, 8.71], [12.61, 8.63, 2.11], [7.94, 12.57, 6.5], [7.92, 6.48, 4.37], [10.87, 8.48, 5.4], [8.64, 4.7, 10.98]], "Ge": [[12.34, 1.27, 11.79], [0.39, 12.36, 9.01], [13.38, 10.37, 7.57], [2.0, 8.24, 10.14], [6.27, 13.4, 11.8], [5.89, 7.82, 3.89], [1.6, 7.87, 4.22], [6.52, 1.54, 13.57], [6.8, 9.84, 5.22], [7.64, 2.69, 3.55], [12.09, 11.64, 11.57], [0.93, 11.86, 11.46], [0.14, 0.66, 1.37], [4.9, 11.03, 3.17], [0.78, 3.69, 4.93], [12.95, 6.1, 9.58], [0.32, 4.44, 7.36], [5.3, 5.36, 6.48], [3.97, 6.69, 10.52], [12.19, 7.91, 11.35], [11.78, 7.36, 0.11]], "Se": [[4.91, 13.29, 2.04], [10.13, 0.12, 3.59], [2.44, 9.69, 2.62], [7.81, 7.71, 7.95], [9.57, 3.69, 4.65], [7.84, 8.18, 11.85], [6.75, 4.32, 9.53], [0.98, 12.12, 0.7], [10.98, 11.29, 0.06], [6.43, 1.33, 5.05], [8.05, 11.82, 11.78], [8.44, 2.38, 11.87], [9.79, 6.17, 0.87], [6.12, 5.28, 12.89], [12.81, 1.71, 4.99], [3.39, 6.34, 7.81], [4.18, 12.3, 12.09], [0.63, 8.77, 12.09], [2.28, 13.68, 8.2], [10.82, 5.77, 8.3], [11.08, 9.81, 10.36], [4.11, 3.16, 6.38], [9.36, 2.17, 8.22], [1.66, 9.88, 5.99], [4.25, 2.22, 13.12], [6.23, 4.24, 2.35], [13.44, 5.6, 13.59], [6.15, 0.49, 9.45], [2.09, 13.21, 4.45], [6.35, 10.54, 1.27], [3.14, 5.74, 1.15], [0.29, 8.07, 8.29], [3.35, 10.09, 9.33], [13.18, 5.25, 3.65]], "Si": [[8.53, 8.25, 5.83], [1.65, 1.53, 9.74], [8.92, 7.54, 2.45], [1.31, 11.09, 4.08], [5.99, 7.55, 13.05], [13.25, 4.16, 1.63], [2.68, 4.15, 7.86], [7.57, 9.93, 8.52], [10.95, 2.22, 3.57], [0.01, 13.7, 3.62], [7.58, 2.19, 9.68], [3.96, 4.49, 13.07], [6.77, 13.55, 3.32], [4.01, 4.69, 2.98], [6.96, 10.06, 10.81], [4.62, 10.19, 11.25], [10.3, 3.89, 9.45], [12.78, 10.96, 1.42]]}}, "density": {"method": "The volume that VASP's r²SCAN+rVV10 gave after the learned potential's quench.", "known_error": "It was about 4% under the measured density in 32 chalcogenide glasses and films.", "g_per_cm3": 4.3}, "thermal_conductivity": {"method": "Calculated by the harmonic theory of Allen and Feldman, in r²SCAN+rVV10 without spin, by our plane-wave PAW DFT code. That relaxed the cell's atoms again at its volume, to 0.003 eV/Å, and found its force constants by perturbation theory, at 300 eV and Γ. They were interpolated to 4×4×4 wavevectors, with the long-ranged forces of the Born charges. A mode's diffusivity sums its couplings to the others by the heat flux, and we gave that sum's delta function a Gaussian's standard deviation of 0.5 meV, which is four spacings of the lower half of the modes. The modes have Bose–Einstein statistics, and the structure is frozen at every temperature. Anharmonicity, the long free paths of sound waves, any electrons' heat and a film's interfaces are left out.", "known_error": "It usually reads low, and it failed its check on changes. For about 35 chalcogenide glasses and films at room temperature, it gave a median of about 0.75 of the measured value, and 0.6 to 1.15 for eight in ten. Most bulk selenides read about 0.7, as did Ge₂Sb₂Te₅, the best-measured film, while one laboratory's films and two Te-rich glasses mostly read high. It followed the changes among bulk Ge–Ga–Se glasses, but among like tellurides it did worse than assuming none. Other temperatures are unchecked, and many such glasses soften or crystallise below 600 K.", "at_300_k_w_per_m_k": 0.198, "along_x_y_and_z_at_300_k_w_per_m_k": [0.181, 0.223, 0.19], "by_temperature_w_per_m_k": {"100 K": 0.173, "150 K": 0.187, "200 K": 0.193, "250 K": 0.196, "300 K": 0.198, "400 K": 0.2, "500 K": 0.201, "600 K": 0.202}}, "dielectric_response": {"method": "Perturbation theory in r²SCAN+rVV10 by our DFT code, on one shifted k-point, with the ions' part from the harmonic modes at Γ. One soft mode can dominate that part in a cell.", "known_error": "These weren't checked against measurements, and defect levels in a quenched cell's gap can inflate them. In 99 chalcogenide cells the electronic constant was a median 6% above that of a method in VASP, and the static one 9%. In this cell, the program warned that the k-points may be too few for this response.", "electronic_dielectric_constant": 10.9, "static_dielectric_constant": 15.8, "mean_born_charges_e": {"As": -0.5, "Ge": 1.75, "Se": -1.75, "Si": 1.99}}, "run_times": ["r²SCAN+rVV10 relaxation, perturbation theory with a field and Allen–Feldman sums in our DFT code (99 atoms): 745 s on 16 vCPUs (AMD EPYC)."]}